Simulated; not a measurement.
{"film": "amorphous In–Ga–Zn oxide (In:Ga:Zn = 3:2:1)", "defect": "an oxygen vacancy", "method": "Plane-wave PAW DFT in VASP 6.6.1, with the potentials In_d, Ga_d_GW, Zn, O and H, at 450 eV, in a periodic amorphous cell of about 72 metal atoms, made self-consistent at the one k-point (¼, ¼, ¼). Each run begins with a rough one in PBEsol, which in a charged cell gives a BRMIX warning, as it starts from neutral atoms. Every run is a single point at a structure that r²SCAN relaxed in our DFT code, in a cell that a learned potential had quenched. A defect's structure is a minimum from a search about one site. It needn't be the lowest there, nor its charge the stable one. The cell has one defect for about 100 O, and a uniform background cancels any charge. Its O are matched to the perfect film's by the least movement, which also names any vacant site, and a distance from the defect is from the nearest of that site and its H. r²SCAN and LAK are meta-GGAs, and HSE06 is a screened hybrid. A quadrupole coupling, as NMR sees it, is C_Q = eQV_zz/h, where V_zz is the largest principal value in size of the electric field gradient at the nucleus, with the atoms at rest and no spin. η is that tensor's asymmetry, from 0 to 1, and near 1 the sign of C_Q means little. Q is 2.85783 for ²H, −25.58 for ¹⁷O, 772 for ¹¹⁵In, 107 for ⁷¹Ga and 122 for ⁶⁷Zn, in mb (Pyykkö, Mol. Phys. 116, 1328, 2018), the last good to 8%. The cores are frozen, so their polarisation is left out. The atoms described are any H, any hydroxyl's O, the nearest metal to any H on metal and, where electrons are trapped, the nearby metal or pair of metals whose spheres gain most s electrons in r²SCAN. Beside an H, those must also match the metals that hold the electrons in our DFT code. If that leaves no O or no metal, the most changed one is added, which is that within 4 Å whose 1s level the defect moves most, up or down. In, Ga and Zn count as bonded to O within 2.65, 2.35 and 2.5 Å, and to H within 2.45, 2.2 and 2.25, and H to O within 1.3.", "film's_making": "The film is modelled by 8 cubic, periodic and stoichiometric cells of 174 atoms, with no surface and no hydrogen of their own. A learned potential cooled each from a melt, at 10 K/ps from 1,900 to 700 K, at no pressure. r²SCAN relaxed the cells to zero pressure, though a cube keeps a shear stress of about 1 GPa, and aged them: it put a vacancy (neutral, and +2) or a proton at each O, or a hydride beside each metal atom, relaxed, undid that and relaxed again, and kept any form that was over 0.04 eV lower with no O–O or metal–metal bond. A wider search can still find lower ones. A sputtered or ALD film isn't made so, and its structure may differ.", "known_errors": "Against PySCF's r²SCAN with all electrons in 11 small molecules, the gradients at In, Ga and Zn were on average 10 to 12% too small with the usual potentials, and 2 to 4% with semicore ones, which free the next s and p shells. With either they were about 4% too small at O, and 3% too large at H. In four cells of amorphous InGaZnO₄, semicore potentials raised In's by 10%, Ga's by 9% and Zn's by 4%. No value here is corrected for that. In five defects' cells with the usual potentials, a cutoff of 600 eV or four k-points moved an element's in r²SCAN by under 1% on average. No larger cell was tried, and no second code has repeated a film.", "lab_check": "Against seven measured couplings of Zn, Ga and O in crystalline oxides and hydroxides, r²SCAN's median miss was 20%, which misses our bar of 15%, LAK's 20% and HSE06's 18%. r²SCAN's were 20 to 26% too small at three Ga, 43% at the one Zn, and up to 17% too large at three O. With semicore potentials, which we tried afterwards, its median miss was 18%. We found none at In or H, or in a film.", "series": "Quadrupole couplings: oxygen vacancies in amorphous In–Ga–Zn oxide (In:Ga:Zn = 3:2:1)", "cell": {"name": "cell 6, site 150", "atoms_with_no_defect": "In36 Ga24 Zn12 O102", "side_Å": 13.09, "film's_density_g/cm³": 6.15}, "charge": "0", "metals_about_the_vacant_site_in_the_perfect_film": "InGaZn", "atoms_within_4_Å_of_the_defect_or_described_below,_by_their_numbers_in_this_cell,_xyz_in_Å": "the vacant site: 0.00 0.00 0.00; Zn 64: 1.24 -0.93 -0.32; Ga 59: -0.54 0.78 -1.29; In 5: 0.77 1.30 1.64; O 86: 2.19 -0.19 1.38; O 94: 0.61 2.54 0.04; O 106: -1.70 -2.17 0.18; O 153: -1.75 -0.42 -2.19; O 115: -0.68 0.52 2.95; O 171: -2.81 0.78 1.02; O 128: 0.51 1.67 -2.56; O 162: -1.85 2.31 -1.25; Ga 44: -2.89 -1.06 1.01; O 124: 1.53 -2.86 0.14; O 93: 3.25 -0.96 -0.97; Ga 46: -1.66 -2.24 -2.41; In 7: 2.13 2.64 -1.49; Zn 66: 1.93 -1.74 2.70; In 19: -0.46 -3.49 1.28; O 141: 0.10 -2.74 -2.60; O 117: 0.10 -2.38 2.94; Ga 47: -2.26 1.50 2.66; In 11: -1.10 3.72 0.27", "about_this_form": ["In r²SCAN this form's highest filled level lies 0.3 to 0.7 eV under the conduction edge. "], "nuclei": [{"nucleus": "¹⁷O of atom 94", "is": "the most changed O within 4 Å", "neighbours_(and_how_many_O_each_metal_has)": "In at 2.02 Å (4 O), In at 2.09 Å (5 O), In at 2.16 Å (5 O)", "from_the_defect_Å": 2.61, "in_the_perfect_film": "In at 2.06 Å (5 O), In at 2.07 Å (6 O), In at 2.13 Å (5 O)", "moved_from_there_Å": 0.18, "in_the_perfect_film_in_r²SCAN": {"C_Q_MHz": 5.51, "η": 0.2}, "C_Q_MHz": {"r²SCAN": 4.91, "LAK": 4.59, "HSE06": 5.23}, "η": {"r²SCAN": 0.43, "LAK": 0.44, "HSE06": 0.41}}, {"nucleus": "⁷¹Ga of atom 59", "is": "a metal with a share of the trapped electrons", "neighbours": "O at 1.88, 1.93 and 2.02 Å; nearest metal Zn at 2.65 Å", "from_the_defect_Å": 1.6, "in_the_perfect_film": "O at 1.82, 1.85, 1.86 and 1.88 Å; nearest metal Zn at 3.25 Å", "moved_from_there_Å": 0.26, "s_electrons_gained_in_r²SCAN": 0.08, "in_the_perfect_film_in_r²SCAN": {"C_Q_MHz": 15.1, "η": 0.95}, "C_Q_MHz": {"r²SCAN": 17.5, "LAK": 18.4, "HSE06": 18.3}, "η": {"r²SCAN": 0.68, "LAK": 0.75, "HSE06": 0.73}}, {"nucleus": "⁶⁷Zn of atom 64", "is": "a metal with a share of the trapped electrons", "neighbours": "O at 2.01, 2.09 and 2.11 Å; nearest metal Ga at 2.65 Å", "from_the_defect_Å": 1.59, "in_the_perfect_film": "O at 1.88, 1.93, 1.98 and 2.12 Å; nearest metal In at 3.05 Å", "moved_from_there_Å": 0.34, "s_electrons_gained_in_r²SCAN": 0.05, "in_the_perfect_film_in_r²SCAN": {"C_Q_MHz": 29.8, "η": 0.82}, "C_Q_MHz": {"r²SCAN": -18.9, "LAK": -20.3, "HSE06": -20.4}, "η": {"r²SCAN": 0.8, "LAK": 0.77, "HSE06": 0.74}}], "other_atoms_within_4_Å": {"columns": "the atom (and its neighbours), its distance from the defect in Å, C_Q in MHz in the perfect film in r²SCAN, the same here in r²SCAN, LAK and HSE06, and η here in r²SCAN", "rows": ["In 5 (4 O, was 5 O) 2.23 196 -194 -192 -207 0.54", "O 86 (In2Zn2, was In3Zn2) 2.60 -1.28 1.65 1.62 1.72 0.57", "O 106 (In2Ga, was In2Ga2) 2.76 3.87 -3.39 -3.25 -3.50 0.70", "O 153 (InGa2) 2.83 5.60 5.67 5.22 5.94 0.32", "O 115 (In2Ga2) 3.07 2.38 2.69 2.52 2.79 0.74", "O 171 (InGa2) 3.09 5.21 4.88 4.59 5.12 0.74", "O 128 (In2Ga) 3.11 5.03 4.33 4.07 4.62 0.49", "O 162 (In3Ga) 3.21 2.72 -2.70 -2.63 2.75 0.99", "Ga 44 (4 O) 3.24 -21.2 20.0 20.0 20.7 0.91", "O 124 (In3Zn) 3.25 3.32 -2.56 -2.48 -2.69 0.90", "O 93 (In2GaZn, was InGaZn) 3.53 3.79 -3.35 -3.12 -3.57 0.33", "Ga 46 (4 O, was 5 O) 3.68 -24.1 23.1 23.5 23.7 0.98", "In 7 (5 O) 3.70 -90 -115 -112 -120 0.47", "Zn 66 (4 O) 3.75 -21.5 -18.0 -18.2 -18.7 0.80", "In 19 (6 O) 3.75 279 243 241 254 0.61", "O 141 (InGa2) 3.78 4.90 5.32 4.99 5.54 0.38", "O 117 (InGaZn) 3.78 5.34 4.83 4.48 5.02 0.67", "Ga 47 (4 O) 3.80 -17.8 -17.3 -17.4 -18.0 0.32", "In 11 (5 O, was 6 O) 3.89 -254 -215 -215 -226 0.94"]}, "run_times": ["r²SCAN ground state, with core levels and field gradients, in VASP, 2 runs (173 to 174 atoms): 574 to 968 s each on 16 vCPUs (AMD EPYC, Intel Xeon).", "LAK ground state, with core levels and field gradients, in VASP (173 atoms): 622 s on 16 vCPUs (Intel Xeon).", "HSE06 ground state, with core levels and field gradients, in VASP (173 atoms): 3,317 s on 16 vCPUs (Intel Xeon)."]}